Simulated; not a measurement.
{"formula": "IrPt2", "space_group": "P-3m1", "property": "orbital make-up of the electronic states", "method": {"name": "r²SCAN, with Löwdin's projections of the states", "program": "our DFT code", "known_error": "In our tests on 61 crystals, our DFT code and VASP agreed within 0.05 eV on a centre and 1 point on a share nine times in ten, but another choice of orbitals often changes a share by 10 to 60% of itself, and typically moves a centre by 0.1 eV, or by 0.3 for an early metal's d and 0.7 for a metal's p."}, "notes": ["Our DFT code projects the states on free atoms' orbitals, made orthogonal by Löwdin's method, and our own script averages over energy, so counts and shares are approximate.", "A shell's centre is the mean energy of the middle 80% of its filled states, over all its element's atoms, and its marks are the means around their 10% and 90% points. Its count includes its share of the bonds, so a formally empty shell has one too.", "Energies are from the Fermi level, and states are counted down to −12 eV. A shell may have gaps between its marks, so its centre is a mean and needn't be a level. Weight in a distant band can pull a mark far out, and the centre too.", "Densities of states are of both spins, and are converged to about 5%, except beside narrow peaks and in dips. Those at the Fermi level are averaged over about 0.1 eV, so beside a steep edge they take in its tail.", "The rest of the states lies in shells that aren't named, such as most elements' outer s, or in no orbital, as between the atoms. Most metals' empty p shells aren't projected on, so their neighbours' counts and shares take in part of that weight.", "These states are calculated without spin–orbit coupling, which would split Ir 5d and Pt 5d."], "values": {"filled_shells": {"Ir 5d": {"electrons_per_atom": 7.8, "centre_eV": -3.56, "lower_mark_eV": -6.6, "upper_mark_eV": -0.6}, "Pt 5d": {"electrons_per_atom": 8.9, "centre_eV": -3.77, "lower_mark_eV": -6.6, "upper_mark_eV": -0.8}}, "states_at_the_fermi_level_per_eV_per_atom": 1.46, "mean_states_per_eV_per_atom_in_ranges_from_the_fermi_level": {"−1.5 to 0 eV": 1.09, "−0.3 to 0 eV": 1.38, "0 to 0.3 eV": 1.41, "0 to 1.5 eV": 0.75}, "shares_at_the_fermi_level_percent": {"Pt 5d": 58, "Ir 5d": 38, "the rest": 4}, "states_at_the_fermi_level_per_eV_per_atom_of_its_element": {"Ir 5d": 1.66, "Pt 5d": 1.27}}, "structure": {"cell": {"a": 2.773, "c": 6.719}, "sites": [["Ir", "1a", 0, 0, 0], ["Pt", "2d", "1/3", "2/3", 0.3287]], "relaxed_in": "r²SCAN", "starting_structure": "a calculated one from the Alexandria database"}, "ground_state": {"method": "r²SCAN", "program": "our DFT code", "energy_above_hull_meV_per_atom": 62, "magnetic_order": "none"}, "notes_on_the_results": {"notes": ["Within 1.5 eV of the Fermi level the density of states, per eV and atom and averaged over about 0.1 eV, is highest (1.51) at +0.10 eV. Within 1.5 eV of the Fermi level it is lowest (0.28) at the upper end of that range."]}, "run_times": {"this_property": ["Our DFT code, r²SCAN single point with density of states (3 atoms, 1,350 k-points, 7,290-point k-mesh for the density of states): 16 s on 4 vCPUs (AMD EPYC)."]}}